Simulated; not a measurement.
{"formula": "PbSiO3", "space_group": "P2/c", "property": "relaxed structure and ground state", "method": {"name": "BLYP", "program": "dft", "in_general": "The crystal is relaxed with density functional theory in a plane-wave PAW code, using BLYP, a GGA functional, with spin. DFT starts from a learned potential's guess (PET-MAD or PET-OMat) where that lies near the starting structure, and from the starting structure too where the guess goes far. A few collinear magnetic orders are tried wherever a moment survives, and the relaxation keeps the starting symmetry unless such an order lowers it. All this is at 0 K, for perfectly ordered crystals, without zero-point energy, spin–orbit coupling, a Hubbard U or long-range dispersion forces.", "caveats": ["Spin–orbit coupling, which is left out, may narrow this gap. In our tests on 186 insulators with lead, pooled over methods from PBE and r²SCAN to hybrids and G₀W₀, it took 0.3 eV off the gap in the median, and up to 1.4."]}, "structure": {"cell": {"a": 11.573, "b": 7.295, "c": 13.457, "beta": 119.58}, "sites": [["Pb", "4g", 0.1336, 0.4556, 0.1833], ["Pb", "4g", 0.2026, 0.1831, 0.8955], ["Pb", "4g", 0.4251, 0.1248, 0.3391], ["Si", "4g", 0.1372, 0.0922, 0.6027], ["Si", "4g", 0.2457, 0.3215, 0.4614], ["Si", "4g", 0.4669, 0.3621, 0.8464], ["O", "2a", 0, 0, 0], ["O", "2f", 0.5, 0.7315, 0.25], ["O", "4g", 0.1041, 0.2086, 0.6916], ["O", "4g", 0.145, 0.4674, 0.3639], ["O", "4g", 0.1772, 0.2576, 0.5389], ["O", "4g", 0.2456, 0.0701, 0.1593], ["O", "4g", 0.2705, 0.142, 0.4014], ["O", "4g", 0.3675, 0.4625, 0.2928], ["O", "4g", 0.3864, 0.429, 0.5467], ["O", "4g", 0.4052, 0.2008, 0.8918]], "relaxed_in": "BLYP", "starting_structure": "a measured one from the Crystallography Open Database", "before_relaxation": {"space_group": "P2/c", "cell": {"a": 11.23, "b": 7.08, "c": 12.951, "beta": 119.57}, "sites": [["Pb", "4g", 0.1292, 0.4333, 0.1739], ["Pb", "4g", 0.199, 0.1959, 0.9001], ["Pb", "4g", 0.4373, 0.1143, 0.3469], ["Si", "4g", 0.1378, 0.093, 0.6086], ["Si", "4g", 0.2494, 0.3176, 0.4616], ["Si", "4g", 0.4641, 0.3746, 0.8461], ["O", "2a", 0, 0, 0], ["O", "2f", 0.5, 0.7249, 0.25], ["O", "4g", 0.1005, 0.2065, 0.6964], ["O", "4g", 0.1399, 0.4503, 0.3538], ["O", "4g", 0.1842, 0.2542, 0.5424], ["O", "4g", 0.2501, 0.0735, 0.171], ["O", "4g", 0.289, 0.1272, 0.4159], ["O", "4g", 0.3626, 0.4442, 0.2868], ["O", "4g", 0.3838, 0.4403, 0.5419], ["O", "4g", 0.3999, 0.2125, 0.8929]]}}, "values": {"volume_Å3_per_atom": 16.47, "density_g_per_cm3": 5.71, "formation_energy_eV_per_atom": -2.251, "band_gap_eV": 3.2, "least_direct_gap_eV": 3.23, "magnetic_order": "none"}, "measured": ["Measured at an unlisted temperature: a = 11.230 Å, b = 7.080 Å, c = 12.951 Å and β = 119.57° (Boucher and Peacor, Zeitschrift für Kristallographie 126, 98, 1968; COD 9008141). The relaxed volume is 10.3% larger. In the measured cell, the relaxed fractional coordinates put every atom within 0.23 Å of its measured place."], "notes_on_the_results": {"notes": ["Relaxed PbSiO₃: space group P2/c, 60 atoms in the primitive cell, 16.47 Å³ per atom, 5.71 g/cm³", "Neighbours: Pb1 has 4 O (3 at 2.36 to 2.48 and 1 at 2.96 Å) [PbO₄, all to one side, with angles of 74 to 158°; 1 more O at 3.06 Å]. Pb2 has 4 O at 2.37 to 2.62 Å [PbO₄, all to one side, with angles of 76 to 170°]. Pb3 has 4 O (2 at 2.32, 1 at 2.52 and 1 at 2.55 Å) [PbO₄, all to one side, with angles of 76 to 159°]. Si1, Si2 and Si3 have 4 O at 1.62 to 1.67 Å [SiO₄ tetrahedron, angles 103 to 116°]. O1 has 2 Si at 1.65 Å (180° apart). O2, O5 and O9 have 2 Si at 1.65 to 1.67 Å (132 to 150° apart). O3, O7, O8 and O10 have 1 Si at 1.63 to 1.66 Å and 2 Pb at 2.32 to 2.55 Å. O4 has 1 Si at 1.64 Å and 3 Pb (1 at 2.37, 1 at 2.62 and 1 at 2.96 Å). O6 has 1 Si at 1.62 Å and 1 Pb at 2.32 Å (Si–O–Pb 135°). The shortest Si–Si distance is 3.05 Å, Pb–Si 3.44 Å and Pb–Pb 3.59 Å.", "Formation energy: −2.251 eV per atom, from fcc Pb (space group Fm-3m), Si (space group Fd-3m) and O₂ molecules.", "Magnetism: no moments survive from a start with parallel spins.", "Band gap (BLYP): 3.20 eV, indirect, from a point near k = (0, 0.5, 0.33) to the zone-boundary point k = (0, 0.5, 0). At their nearest, the two edges' k-points lie 0.18 Å⁻¹ apart. The least direct gap is 3.23 eV, at the zone-boundary point k = (0, 0.5, 0). Spin–orbit coupling, which is left out, may narrow this gap. In our tests on 186 insulators with lead, pooled over methods from PBE and r²SCAN to hybrids and G₀W₀, it took 0.3 eV off the gap in the median, and up to 1.4. Here k is in the reciprocal axes of the conventional cell."]}, "run_times": {"this_calculation": ["The learned potential PET-MAD, first guess at the structure, which DFT may not use (60 atoms): 14 s on 4 vCPUs (Intel Xeon).", "BLYP single point, 2 runs (60 atoms): 21 s (50 k-points) and 93 s (12 k-points, spin-polarised) on 16 vCPUs.", "BLYP relaxation (60 atoms, 12 k-points, 9 steps): 22 s on 16 vCPUs (AMD EPYC).", "BLYP single point with band energies, 3 runs (60 atoms, 12 k-points): from 25 s (bands at 11 k-points) to 2.2 min (bands at 58 k-points) on 16 vCPUs (Intel Xeon), summing to 3.6 min.", "Together these used 96 vCPU-minutes."]}}